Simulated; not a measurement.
{"series": "The ions of MCl(CO)2, in the gas", "what_changes": "the central atom, M", "about": "These values are gathered from the members' own records, and the series may have further members that aren't given here. A pair of members is compared in the methods that have both. The methods disagree on it if two put it in opposite orders, each by more than any stated margin, and it's otherwise too close to tell if one is within that margin. Signs are counted likewise. A percentage is null where the mean size is within the margin. Agreement between methods doesn't show that they're right.", "quantities": [{"quantity": "the vertical ionisation energy, in eV", "methods_and_checks": ["Single points in PySCF, in a triple-zeta basis with diffuse functions (quadruple zeta for CCSD(T)), on ωB97X-D3(BJ) structures, with a shared spin–orbit shift and, unless the value is vertical, zero-point energy. A member may never have been made. The check that follows covers only the members that are marked as within it. On 24 measured vertical ionisation energies of transition metals' compounds (d⁰ and d¹⁰ halides and oxides, metallocenes and two carbonyls), ωB97M-V is off by a mean of 0.22 eV (2.3%), which passes the limit of 5% that was set beforehand, as do its trends."], "members": [{"member": "MoCl(CO)2", "note": "The methods disagree on the spin of MoCl(CO)2: the doublet is lower in B2GP-PLYP-D3(BJ), by up to 0.02 eV. The relaxed MoCl(CO)2 is taken as the quartet in every method.", "ωB97M-V": 8.42, "PBE0-D3(BJ)": 8.5, "r²SCAN-D4": 8.49, "B2GP-PLYP-D3(BJ)": 8.53, "CCSD(T)": 8.44}, {"member": "MnCl(CO)2", "note": "In the reference determinant of B2GP-PLYP-D3(BJ), MnCl(CO)2 is a mixture of spins (⟨S²⟩ is 6.59, against 6.00 for a pure quintet), which makes B2GP-PLYP-D3(BJ) less sure.", "ωB97M-V": 7.49, "PBE0-D3(BJ)": 7.66, "r²SCAN-D4": 7.82, "B2GP-PLYP-D3(BJ)": 7.21, "CCSD(T)": 7.23}, {"member": "FeCl(CO)2", "note": "The methods disagree on the spin of FeCl(CO)2: the doublet is lower in r²SCAN-D4 and B2GP-PLYP-D3(BJ), by up to 0.22 eV. The relaxed FeCl(CO)2 is taken as the quartet in every method. In the reference determinant of B2GP-PLYP-D3(BJ), FeCl(CO)2 is a mixture of spins (⟨S²⟩ is 4.12, against 3.75 for a pure quartet), which makes B2GP-PLYP-D3(BJ) less sure.", "ωB97M-V": 8.21, "PBE0-D3(BJ)": 8.3, "r²SCAN-D4": 8.5, "B2GP-PLYP-D3(BJ)": 8.15, "CCSD(T)": 8.1}, {"member": "CoCl(CO)2", "ωB97M-V": 8.96, "PBE0-D3(BJ)": 9.02, "r²SCAN-D4": 9.21, "B2GP-PLYP-D3(BJ)": 9.44, "CCSD(T)": 9.03}, {"member": "RhCl(CO)2", "ωB97M-V": 9.5, "PBE0-D3(BJ)": 9.49, "r²SCAN-D4": 9.48, "B2GP-PLYP-D3(BJ)": 9.74, "CCSD(T)": 9.64}, {"member": "IrCl(CO)2", "ωB97M-V": 9.5, "PBE0-D3(BJ)": 9.55, "r²SCAN-D4": 9.56, "B2GP-PLYP-D3(BJ)": 9.77, "CCSD(T)": 9.69}, {"member": "PtCl(CO)2", "ωB97M-V": 8.74, "PBE0-D3(BJ)": 8.77, "r²SCAN-D4": 8.77, "B2GP-PLYP-D3(BJ)": 8.74, "CCSD(T)": 8.67}], "agreement": {"margin": 0.05, "all methods": {"on_each_member's_sign": {"agree": 7, "disagree": 0}, "on_each_pair's_order": {"agree": 19, "disagree": 0, "too_close_to_tell": 2}}, "PBE0-D3(BJ) against ωB97M-V": {"on_each_member's_sign": {"agree": 7, "disagree": 0}, "on_each_pair's_order": {"agree": 20, "disagree": 0, "too_close_to_tell": 1}, "mean_difference": 0.0671, "mean_absolute_difference_as_percent_of_the_mean_size": 0.8, "mean_absolute_difference_in_changes_between_members_as_percent_of_their_mean_size": 7.5}, "r²SCAN-D4 against ωB97M-V": {"on_each_member's_sign": {"agree": 7, "disagree": 0}, "on_each_pair's_order": {"agree": 19, "disagree": 0, "too_close_to_tell": 2}, "mean_difference": 0.144, "mean_absolute_difference_as_percent_of_the_mean_size": 1.7, "mean_absolute_difference_in_changes_between_members_as_percent_of_their_mean_size": 19.2}, "B2GP-PLYP-D3(BJ) against ωB97M-V": {"on_each_member's_sign": {"agree": 7, "disagree": 0}, "on_each_pair's_order": {"agree": 20, "disagree": 0, "too_close_to_tell": 1}, "mean_difference": 0.109, "mean_absolute_difference_as_percent_of_the_mean_size": 2.4, "mean_absolute_difference_in_changes_between_members_as_percent_of_their_mean_size": 34.8}, "CCSD(T) against ωB97M-V": {"on_each_member's_sign": {"agree": 7, "disagree": 0}, "on_each_pair's_order": {"agree": 20, "disagree": 0, "too_close_to_tell": 1}, "mean_difference": -0.00286, "mean_absolute_difference_as_percent_of_the_mean_size": 1.4, "mean_absolute_difference_in_changes_between_members_as_percent_of_their_mean_size": 21.7}}}, {"quantity": "the adiabatic ionisation energy, in eV", "methods_and_checks": ["Single points in PySCF, in a triple-zeta basis with diffuse functions (quadruple zeta for CCSD(T)), on ωB97X-D3(BJ) structures, with a shared spin–orbit shift and, unless the value is vertical, zero-point energy. A member may never have been made. Each ion has the lowest form that any start reached. Other isomers weren't searched for, and may lie lower. The check that follows covers only the members that are marked as within it. On 23 measured adiabatic ionisation energies of transition metals' compounds (small oxides, carbonyls, Cp compounds and three monofluorides), ωB97M-V is off by a mean of 0.22 eV (2.9%), which passes the limit of 5% that was set beforehand, as do its trends."], "members": [{"member": "MoCl(CO)2", "note": "The methods disagree on the spin of MoCl(CO)2: the doublet is lower in B2GP-PLYP-D3(BJ), by up to 0.02 eV. The relaxed MoCl(CO)2 is taken as the quartet in every method. The quintet of MoCl(CO)2⁺ lies too close to its triplet to be sure of its spin.", "ωB97M-V": 7.79, "PBE0-D3(BJ)": 7.92, "r²SCAN-D4": 7.91, "B2GP-PLYP-D3(BJ)": 7.87, "CCSD(T)": 7.92}, {"member": "MnCl(CO)2", "note": "In the reference determinant of B2GP-PLYP-D3(BJ), MnCl(CO)2 is a mixture of spins (⟨S²⟩ is 6.59, against 6.00 for a pure quintet), which makes B2GP-PLYP-D3(BJ) less sure.", "ωB97M-V": 6.92, "PBE0-D3(BJ)": 7.18, "r²SCAN-D4": 7.5, "B2GP-PLYP-D3(BJ)": 6.68, "CCSD(T)": 6.77}, {"member": "FeCl(CO)2", "note": "The methods disagree on the spin of FeCl(CO)2: the doublet is lower in r²SCAN-D4 and B2GP-PLYP-D3(BJ), by up to 0.22 eV. The relaxed FeCl(CO)2 is taken as the quartet in every method. In the reference determinant of B2GP-PLYP-D3(BJ), FeCl(CO)2 is a mixture of spins (⟨S²⟩ is 4.12, against 3.75 for a pure quartet), which makes B2GP-PLYP-D3(BJ) less sure.", "ωB97M-V": 7.7, "PBE0-D3(BJ)": 7.87, "r²SCAN-D4": 8.26, "B2GP-PLYP-D3(BJ)": 7.69, "CCSD(T)": 7.7}, {"member": "CoCl(CO)2", "note": "CCSD(T) is unsure, since its triples move it by 0.60 eV for this value.", "ωB97M-V": 8.45, "PBE0-D3(BJ)": 8.63, "r²SCAN-D4": 9.08, "B2GP-PLYP-D3(BJ)": 8.99, "CCSD(T)": 8.66}, {"member": "RhCl(CO)2", "ωB97M-V": 9.17, "PBE0-D3(BJ)": 9.31, "r²SCAN-D4": 9.44, "B2GP-PLYP-D3(BJ)": 9.57, "CCSD(T)": 9.42}, {"member": "IrCl(CO)2", "ωB97M-V": 9.26, "PBE0-D3(BJ)": 9.41, "r²SCAN-D4": 9.44, "B2GP-PLYP-D3(BJ)": 9.68, "CCSD(T)": 9.53}, {"member": "PtCl(CO)2", "ωB97M-V": 8.43, "PBE0-D3(BJ)": 8.45, "r²SCAN-D4": 8.51, "B2GP-PLYP-D3(BJ)": 8.44, "CCSD(T)": 8.4}], "agreement": {"margin": 0.05, "all methods": {"on_each_member's_sign": {"agree": 7, "disagree": 0}, "on_each_pair's_order": {"agree": 18, "disagree": 1, "too_close_to_tell": 2}}, "PBE0-D3(BJ) against ωB97M-V": {"on_each_member's_sign": {"agree": 7, "disagree": 0}, "on_each_pair's_order": {"agree": 19, "disagree": 0, "too_close_to_tell": 2}, "mean_difference": 0.15, "mean_absolute_difference_as_percent_of_the_mean_size": 1.8, "mean_absolute_difference_in_changes_between_members_as_percent_of_their_mean_size": 8.0}, "r²SCAN-D4 against ωB97M-V": {"on_each_member's_sign": {"agree": 7, "disagree": 0}, "on_each_pair's_order": {"agree": 18, "disagree": 1, "too_close_to_tell": 2}, "mean_difference": 0.346, "mean_absolute_difference_as_percent_of_the_mean_size": 4.2, "mean_absolute_difference_in_changes_between_members_as_percent_of_their_mean_size": 27.8}, "B2GP-PLYP-D3(BJ) against ωB97M-V": {"on_each_member's_sign": {"agree": 7, "disagree": 0}, "on_each_pair's_order": {"agree": 20, "disagree": 0, "too_close_to_tell": 1}, "mean_difference": 0.171, "mean_absolute_difference_as_percent_of_the_mean_size": 2.9, "mean_absolute_difference_in_changes_between_members_as_percent_of_their_mean_size": 33.8}, "CCSD(T) against ωB97M-V": {"on_each_member's_sign": {"agree": 7, "disagree": 0}, "on_each_pair's_order": {"agree": 20, "disagree": 0, "too_close_to_tell": 1}, "mean_difference": 0.0971, "mean_absolute_difference_as_percent_of_the_mean_size": 1.8, "mean_absolute_difference_in_changes_between_members_as_percent_of_their_mean_size": 19.1}}}, {"quantity": "the adiabatic electron affinity, in eV", "methods_and_checks": ["Single points in PySCF, in a triple-zeta basis with diffuse functions (quadruple zeta for CCSD(T)), on ωB97X-D3(BJ) structures, with a shared spin–orbit shift and, unless the value is vertical, zero-point energy. A member may never have been made. Each ion has the lowest form that any start reached. Other isomers weren't searched for, and may lie lower. The check that follows covers only the members that are marked as within it. On 36 measured adiabatic electron affinities of transition metals' compounds (mostly oxides and carbonyls, with only two halides), ωB97M-V is off by a mean of 0.20 eV (9.8%), which passes the limit of 12% that was set beforehand, as do its trends."], "members": [{"member": "MoCl(CO)2", "note": "The methods disagree on the spin of MoCl(CO)2: the doublet is lower in B2GP-PLYP-D3(BJ), by up to 0.02 eV. The relaxed MoCl(CO)2 is taken as the quartet in every method.", "ωB97M-V": 2.27, "PBE0-D3(BJ)": 2.45, "r²SCAN-D4": 2.54, "B2GP-PLYP-D3(BJ)": 2.69, "CCSD(T)": 2.57}, {"member": "MnCl(CO)2", "note": "The methods disagree on the spin of MnCl(CO)2⁻: the doublet is lower in r²SCAN-D4 and B2GP-PLYP-D3(BJ), by up to 0.12 eV. The relaxed MnCl(CO)2⁻ is taken as the quartet in every method. In the reference determinant of B2GP-PLYP-D3(BJ), MnCl(CO)2 is a mixture of spins (⟨S²⟩ is 6.59, against 6.00 for a pure quintet), which makes B2GP-PLYP-D3(BJ) less sure. Its own record has more doubts.", "ωB97M-V": 1.57, "PBE0-D3(BJ)": 1.76, "r²SCAN-D4": 2.06, "B2GP-PLYP-D3(BJ)": 1.54, "CCSD(T)": 1.73}, {"member": "FeCl(CO)2", "note": "The methods disagree on the spin of FeCl(CO)2: the doublet is lower in r²SCAN-D4 and B2GP-PLYP-D3(BJ), by up to 0.22 eV. The relaxed FeCl(CO)2 is taken as the quartet in every method. ωB97M-V is 0.41 eV from CCSD(T) for this value, so the main value is unsure. Its own record has more doubts.", "ωB97M-V": 1.81, "PBE0-D3(BJ)": 2.05, "r²SCAN-D4": 2.53, "B2GP-PLYP-D3(BJ)": 1.92, "CCSD(T)": 2.22}, {"member": "CoCl(CO)2", "note": "ωB97M-V is 0.51 eV from CCSD(T) for this value, so the main value is unsure. In ωB97M-V, CoCl(CO)2⁻ is a mixture of spins (⟨S²⟩ is 1.03, against 0.75 for a pure doublet), and no energy is corrected for that.", "ωB97M-V": 1.54, "PBE0-D3(BJ)": 1.76, "r²SCAN-D4": 2.21, "B2GP-PLYP-D3(BJ)": 1.46, "CCSD(T)": 2.05}, {"member": "RhCl(CO)2", "ωB97M-V": 2.17, "PBE0-D3(BJ)": 2.25, "r²SCAN-D4": 2.37, "B2GP-PLYP-D3(BJ)": 2.46, "CCSD(T)": 2.3}, {"member": "IrCl(CO)2", "ωB97M-V": 2.02, "PBE0-D3(BJ)": 2.07, "r²SCAN-D4": 2.15, "B2GP-PLYP-D3(BJ)": 2.16, "CCSD(T)": 2.07}, {"member": "PtCl(CO)2", "ωB97M-V": 2.99, "PBE0-D3(BJ)": 3.06, "r²SCAN-D4": 3.14, "B2GP-PLYP-D3(BJ)": 3.29, "CCSD(T)": 3.14}], "agreement": {"margin": 0.05, "all methods": {"on_each_member's_sign": {"agree": 7, "disagree": 0}, "on_each_pair's_order": {"agree": 16, "disagree": 4, "too_close_to_tell": 1}}, "PBE0-D3(BJ) against ωB97M-V": {"on_each_member's_sign": {"agree": 7, "disagree": 0}, "on_each_pair's_order": {"agree": 19, "disagree": 0, "too_close_to_tell": 2}, "mean_difference": 0.147, "mean_absolute_difference_as_percent_of_the_mean_size": 7.2, "mean_absolute_difference_in_changes_between_members_as_percent_of_their_mean_size": 16.0}, "r²SCAN-D4 against ωB97M-V": {"on_each_member's_sign": {"agree": 7, "disagree": 0}, "on_each_pair's_order": {"agree": 16, "disagree": 3, "too_close_to_tell": 2}, "mean_difference": 0.376, "mean_absolute_difference_as_percent_of_the_mean_size": 18.3, "mean_absolute_difference_in_changes_between_members_as_percent_of_their_mean_size": 50.7}, "B2GP-PLYP-D3(BJ) against ωB97M-V": {"on_each_member's_sign": {"agree": 7, "disagree": 0}, "on_each_pair's_order": {"agree": 20, "disagree": 0, "too_close_to_tell": 1}, "mean_difference": 0.164, "mean_absolute_difference_as_percent_of_the_mean_size": 9.5, "mean_absolute_difference_in_changes_between_members_as_percent_of_their_mean_size": 38.3}, "CCSD(T) against ωB97M-V": {"on_each_member's_sign": {"agree": 7, "disagree": 0}, "on_each_pair's_order": {"agree": 18, "disagree": 1, "too_close_to_tell": 2}, "mean_difference": 0.244, "mean_absolute_difference_as_percent_of_the_mean_size": 11.9, "mean_absolute_difference_in_changes_between_members_as_percent_of_their_mean_size": 34.2}}}, {"quantity": "the peak of the total cross section for ionisation by electrons, in Å²", "methods_and_checks": ["The binary-encounter-Bethe (BEB) model, on PySCF's Hartree–Fock orbitals with its threshold moved to DFT's ionisation energy, or on G₀W₀'s levels from ωB97X-D3(BJ). Both have core potentials beyond Ne. On 1 measured peak cross section of a transition metal's compound, BEB on Hartree–Fock's levels is off by 0.30 Å² (2.0%), but that is too few to judge."], "members": [{"member": "MoCl(CO)2", "note": "The methods disagree on the spin of MoCl(CO)2: the doublet is lower in B2GP-PLYP-D3(BJ), by up to 0.02 eV. The relaxed MoCl(CO)2 is taken as the quartet in every method.", "BEB on Hartree–Fock's levels": 12.7, "BEB on G₀W₀'s levels": 15.1}, {"member": "MnCl(CO)2", "note": "In the reference determinant of B2GP-PLYP-D3(BJ), MnCl(CO)2 is a mixture of spins (⟨S²⟩ is 6.59, against 6.00 for a pure quintet), which makes B2GP-PLYP-D3(BJ) less sure.", "BEB on Hartree–Fock's levels": 11.1, "BEB on G₀W₀'s levels": 13.3}, {"member": "FeCl(CO)2", "note": "The methods disagree on the spin of FeCl(CO)2: the doublet is lower in r²SCAN-D4 and B2GP-PLYP-D3(BJ), by up to 0.22 eV. The relaxed FeCl(CO)2 is taken as the quartet in every method. In the reference determinant of B2GP-PLYP-D3(BJ), FeCl(CO)2 is a mixture of spins (⟨S²⟩ is 4.12, against 3.75 for a pure quartet), which makes B2GP-PLYP-D3(BJ) less sure.", "BEB on Hartree–Fock's levels": 10.9, "BEB on G₀W₀'s levels": 13.2}, {"member": "CoCl(CO)2", "BEB on Hartree–Fock's levels": 10.9, "BEB on G₀W₀'s levels": 12.8}, {"member": "RhCl(CO)2", "BEB on Hartree–Fock's levels": 13.0, "BEB on G₀W₀'s levels": 15.1}, {"member": "IrCl(CO)2", "BEB on Hartree–Fock's levels": 13.1, "BEB on G₀W₀'s levels": 15.2}, {"member": "PtCl(CO)2", "BEB on Hartree–Fock's levels": 13.2, "BEB on G₀W₀'s levels": 15.6}], "agreement": {"BEB on G₀W₀'s levels against BEB on Hartree–Fock's levels": {"on_each_member's_sign": {"agree": 7, "disagree": 0}, "on_each_pair's_order": {"agree": 19, "disagree": 0, "too_close_to_tell": 2}, "mean_difference": 2.2, "mean_absolute_difference_as_percent_of_the_mean_size": 18.1, "mean_absolute_difference_in_changes_between_members_as_percent_of_their_mean_size": 17.4}}}, {"quantity": "the mean static electronic polarisability, in Å³", "methods_and_checks": ["ωB97M-V without its VV10 term, in PySCF, with all electrons in x2c-TZVPPall and diffuse functions. The polarisability is the electronic part alone, from the dipole in small static fields. The check that follows covers only the members that are marked as within it. On 16 measured polarisabilities (of hydrides, halides, three metallocenes and OsO4), ωB97M-V is off by a mean of 0.31 Å³ (3.6%), which passes the limit of 6% that was set beforehand, as do its trends."], "members": [{"member": "MoCl(CO)2", "note": "The methods disagree on the spin of MoCl(CO)2: the doublet is lower in B2GP-PLYP-D3(BJ), by up to 0.02 eV. The relaxed MoCl(CO)2 is taken as the quartet in every method.", "ωB97M-V": 13.5}, {"member": "MnCl(CO)2", "note": "In the reference determinant of B2GP-PLYP-D3(BJ), MnCl(CO)2 is a mixture of spins (⟨S²⟩ is 6.59, against 6.00 for a pure quintet), which makes B2GP-PLYP-D3(BJ) less sure.", "ωB97M-V": 12.8}, {"member": "FeCl(CO)2", "note": "The methods disagree on the spin of FeCl(CO)2: the doublet is lower in r²SCAN-D4 and B2GP-PLYP-D3(BJ), by up to 0.22 eV. The relaxed FeCl(CO)2 is taken as the quartet in every method. In the reference determinant of B2GP-PLYP-D3(BJ), FeCl(CO)2 is a mixture of spins (⟨S²⟩ is 4.12, against 3.75 for a pure quartet), which makes B2GP-PLYP-D3(BJ) less sure.", "ωB97M-V": 11.7}, {"member": "CoCl(CO)2", "ωB97M-V": 10.8}, {"member": "RhCl(CO)2", "ωB97M-V": 11.7}, {"member": "IrCl(CO)2", "ωB97M-V": 12.0}, {"member": "PtCl(CO)2", "ωB97M-V": 12.0}]}]}